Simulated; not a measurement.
{"title": "Selective deposition: binding and first reactions of Zr(NMe₂)₄ [tetrakis(dimethylamido)zirconium] on bare Ru(0001)", "notation": "A star marks what is bound to the surface. NMe₂ is dimethylamido.", "series": [{"series": "Selective deposition: Zr(NMe₂)₄ [tetrakis(dimethylamido)zirconium] on each surface", "what_changes": "the surface"}, {"series": "Selective deposition: each precursor on bare Ru(0001)", "what_changes": "the precursor"}], "method": {"slab": "The slab was cut from the bulk crystal, with 4 atomic layers. The lowest 2 are held at the bulk's places. For this record DFT relaxed all but the 32 held atoms of the slab's 64 (Ru₆₄), in a periodic cell of 10.79 by 10.79 Å at 120° (1.01 nm²) that is 27.5 Å high.", "dft": "Plane-wave PAW DFT, with a cutoff of 510 eV (around which the plane waves fade out), a 3×3 mesh of k-points shifted from Γ by 0.5 and 0.5 of a step, Gaussian smearing of 0.2 eV and a dipole correction. Each gas is one molecule in a box, at the same cutoff. Structures were converged on r²SCAN+rVV10's own forces, to 0.03 eV/Å unless a doubt says otherwise, by our optimiser, in which a learned potential only chooses the next point. Each energy is then a single point with a search for lower electronic states, magnetic ones included. The values in optB88-vdW, rev-vdW-DF2 and RPBE are such single points on r²SCAN+rVV10's structures, and not those methods' own minima or saddles. RPBE has no dispersion term, so can put a state that dispersion binds, as it does a large adsorbed molecule, far too high.", "search_for_poses": "Poses of the whole molecule were proposed by the learned potential PET-MAD-S 1.6.0 and another learned potential, from 240 starts and by brief heating. DFT relaxed 6 of the lowest. The bound state is the lowest that stayed whole, of those and of the reactions' own starts, and a lower one may exist.", "search_for_reactions": "The sorts of reaction were chosen by rule, from the molecule's groups and the face's sites. Each was searched with the potential PET-MAD (PET-MAD-S 1.6, learned from r²SCAN without spin), with D3(BJ) added, from many docked starts at a few sites of each kind and from the lowest poses, by climbing from half-made bonds and by driving them. DFT followed the likeliest paths of the likeliest sorts, going by their tops and by how firmly their products are held. A product is its own path's, and a lower one may lie at another site. A saddle has a negative curvature in DFT, and was followed down on both sides. No barrier was searched for between the gas, the bound state and a path's own start. A lower path, or another reaction altogether, may exist.", "warnings": "The optimiser's points go through the program's interface for dynamics, which can warn of a trajectory's energy whenever the search jumps to an unrelated structure. A real change of electronic state at a given structure shows against its single point, and is then listed as a doubt.", "states": "All of these are r²SCAN+rVV10's, unless a key names another method. An atom's number is its place in the cell, and a bonded neighbour is any atom within about 1.3 times the sum of the covalent radii, which at a saddle can be a mere contact. Energies count from the surface before the step, with any arriving gas far away. An imaginary wavenumber is from DFT's curvature along a direction that the optimiser's model gave, so its size is a lower limit. Where a molecule has no bound empty level, its LUMO is a state of its box. A d band's centre is taken from 10 eV below the Fermi level to 5 eV above. The dipole is the whole cell's, and is positive where its positive end is on top. Lists of vibrations hold the other atoms still, and so can give a smaller imaginary one. Positions are those of the molecule and the atoms that hold it, with the vacuum along +z."}, "known_errors": ["This method's transition states missed our check against measurements: r²SCAN+rVV10 put 18 of 19, mostly of small molecules on silicon and metals, lower against the gas than experiments do, and was off by 0.38 eV on average (76% of their mean size, or 3.7 decades in a rate at 250 °C), and rev-vdW-DF2 by 0.30 eV (59%). A second check judged r²SCAN+rVV10's mean errors by pass marks that we fixed beforehand. Its measurements are mostly of small molecules, and its desorptions mostly of weakly bound ones, near 200 K. The 55 free-energy barriers to desorption from metals were 22% off, mostly too high, which passes, but is no better than guessing one value for all (rev-vdW-DF2 was 30% off, mostly too low, and misses). Without Au and Ag r²SCAN+rVV10's error is 32%, which would miss. The 31 on bare oxides and graphite were 18% off, which passes (rev-vdW-DF2 was 29% off, and misses). The 20 prefactors of desorption were 1.5 decades off, mostly too high, which only just passes, but is no better than guessing one value for all. The 16 free-energy barriers to a first reaction on metals were 26% off, mostly too low, which misses (rev-vdW-DF2 was 26% off, mostly too low, and misses). The 14 free-energy barriers to a layer's decomposition on metals were 51% off, mostly too high, which misses, and is no better than guessing one value for all (rev-vdW-DF2 was 50% off, and misses). The worst was four times too high, in a perfect layer that left its fragments no free site, and 3 more layers gave no value. The 10 chances that a precursor reacts at a collision were 4.2 decades off, too high in 8, which misses, and is no better than guessing one value for all (rev-vdW-DF2 was 4.0 decades off, too high in 8, and misses). About half of those references are our estimates from the dose that saturates a face, whereas the calculation is for its best site. The 12 chances that H₂ or CH₄ reacts at a collision with a metal were 1.6 decades off, too high in 12, which passes (rev-vdW-DF2 was 1.0 decades off, too high in 10, and passes). The 43 full layers' densities were 27% off, which misses. On metals the outcome was right for 42 of 43 molecules that react on heating, and 18 of 27 that leave whole, which misses. Another 5 of its slowest cases hadn't ended. No rate was checked for a precursor of Mo, Ru or Hf, on a native oxide, or for any precursor on a layer.", "In r²SCAN+rVV10, 39 bound states moved by 0.02 eV on average (1% of the binding), and by 0.2 eV at most. The tops of 34 fastest reactions moved by 0.11 eV (11% of the barrier): four were lower by 0.1 to 0.5 eV, and three were higher, the worst by 0.8 and 1.2 eV. Once a slower reaction's top fell by 0.5 eV, which made it the fastest. Both searches share their potentials and their rules for sites, so they can miss the same path.", "Outside the rates, energies are electronic ones, extrapolated to no smearing, with no zero-point, thermal or entropy terms and no spin–orbit coupling. They hold for this slab and coverage, and the slab's size wasn't varied for this case.", "The face is one ideal slab, without steps, defects or impurities other than any that its description names, and it carries one such molecule in each cell.", "These are calculated steps on ideal slabs, and no forecast of whether or where a film grows, even where the methods agree. A rule that we built on such steps called 22 of 50 published cases of selective deposition rightly (44%), where always saying “no selectivity” gets 25."], "doubts": ["Some of these results are doubtful; see the notes after them."], "binding": {"value": {"quantity": "adsorption energy, which is negative where it binds. With its sign turned it's the barrier to desorption, if none lies in the way of adsorption", "eV": {"r²SCAN+rVV10": -4.11, "optB88-vdW": -3.33, "rev-vdW-DF2": -3.35, "RPBE": 0.26}, "agreement": "The slab's 3 methods with dispersion agree on the sign, and span 0.78 eV, or 19% of r²SCAN+rVV10's value. RPBE, without dispersion, has the opposite sign to r²SCAN+rVV10."}, "relaxed_poses_above_the_lowest_in_r²SCAN+rVV10_eV": "0.00, 0.00, 0.11, 0.44, 0.72, 0.84. These are the relaxations' own energies, before any search for a lower magnetic state.", "held_by": "3 bonds between its Zr and the face's Ru and 3 bonds between its N and the face's Ru", "shortest_distances_Å": {"its Zr to the face's Ru": 2.85, "its N to the face's Ru": 2.22}, "its_most_stretched_bond": "Zr–N, by 5%", "states": {"the surface alone": {"bonded_neighbours_Å": {"Ru49": "9 Ru at 2.57 to 2.70", "Ru50": "9 Ru at 2.57 to 2.70"}, "bader_charges_e": {"Ru49": -0.06, "Ru50": -0.06}, "work_function_eV": 5.15, "d_band_centres_from_the_fermi_level_eV": {"Ru49": -1.65, "Ru50": -1.65}, "dipole_e_Å": 0.02}, "the free molecule": {"bonded_neighbours_Å": {"Zr65": "N94 2.06, N76 2.06, N67 2.06, N85 2.06"}, "bader_charges_e": {"Zr65": 2.36}, "homo_lumo_gap_eV": {"r²SCAN+rVV10": 4.13}}, "the bound molecule": {"bonded_neighbours_Å": {"Ru49": "N76 2.22, 9 Ru at 2.63 to 2.89, Zr65 2.91", "Ru50": "N94 2.22, 9 Ru at 2.63 to 2.88, Zr65 2.85", "Zr65": "N67 2.11, N76 2.16, N85 2.16, N94 2.17, Ru50 2.85, Ru49 2.91, Ru61 2.91"}, "bader_charges_e": {"Ru49": 0.0, "Ru50": -0.04, "Zr65": 2.21, "sum over the atoms from the gas": -0.02}, "work_function_eV": 3.23, "dipole_e_Å": 1.07}}, "vibrations": {"method": "r²SCAN+rVV10, harmonic, with imaginary wavenumbers written as negative", "moving_atoms": "C8H24N4Zr", "zero_point_energy_less_the_reactants_eV": 0.03, "wavenumbers_per_cm": [3106, 3093, 3086, 3070, 3069, 3065, 3055, 3047, 2970, 2966, 2963, 2963, 2963, 2961, 2940, 2928, 2912, 2902, 2815, 2809, 2707, 2704, 2702, 2666, 1506, 1495, 1487, 1486, 1485, 1481, 1467, 1462, 1458, 1455, 1451, 1441, 1438, 1438, 1429, 1425, 1422, 1415, 1414, 1409, 1403, 1395, 1387, 1378, 1259, 1222, 1219, 1217, 1162, 1142, 1135, 1135, 1130, 1129, 1124, 1119, 1093, 1072, 1069, 1068, 1061, 1032, 1030, 1024, 954, 931, 923, 922, 522, 520, 519, 510, 459, 455, 446, 370, 367, 350, 334, 332, 311, 297, 293, 292, 286, 266, 254, 239, 233, 219, 209, 199, 196, 182, 173, 150, 140, 135, 123, 117, 109, 99, 84, 71, 60, 53, 40]}, "positions_Å": "Ru49 1.44 0.73 12.45; Ru50 0.00 3.22 12.47; Ru61 -1.45 0.73 12.45; Zr65 0.00 1.60 14.82; C66 0.01 0.42 17.58; N67 0.02 1.72 16.93; C68 0.08 2.75 17.93; H69 0.90 0.27 18.21; H70 -0.87 0.30 18.23; H71 -0.02 -0.40 16.86; H72 -0.80 2.71 18.60; H73 0.09 3.74 17.48; H74 0.97 2.66 18.57; C75 1.94 -0.91 15.04; N76 1.84 0.48 14.62; C77 3.02 1.18 15.15; H78 2.79 -1.42 14.53; H79 2.16 -0.98 16.12; H80 1.04 -1.47 14.81; H81 3.07 1.06 16.24; H82 3.01 2.24 14.89; H83 3.95 0.76 14.72; C84 -1.94 -0.89 15.05; N85 -1.85 0.50 14.62; C86 -3.04 1.18 15.13; H87 -1.03 -1.45 14.83; H88 -2.78 -1.41 14.53; H89 -2.16 -0.95 16.13; H90 -3.04 2.24 14.87; H91 -3.96 0.74 14.70; H92 -3.09 1.08 16.23; C93 -1.17 4.51 15.06; N94 0.01 3.76 14.63; C95 1.18 4.54 15.02; H96 -2.09 3.97 14.86; H97 -1.12 4.75 16.13; H98 -1.24 5.49 14.52; H99 2.11 4.02 14.80; H100 1.20 5.52 14.47; H101 1.15 4.81 16.08"}, "reactions": [{"sort": "scission of one of its C–H bonds", "equation": "Zr(NMe₂)₄ → C₈H₂₃N₄Zr* + H*, by C–H scission", "reacting_bonds": {"where_the_path's_search_began": "at a C bonded to three H and one N, over one Ru atom", "bonds_to_break": ["C84–H88"], "pairs_that_the_search_drew_together": ["H88–Ru58", "C84–Ru58"]}, "outcome": "One saddle was found on the path.", "doubts": ["Some of these results are doubtful; see the notes after them."], "values": [{"quantity": "barrier, from the bound molecule to the highest saddle", "eV": {"r²SCAN+rVV10": 0.42, "optB88-vdW": 0.48, "rev-vdW-DF2": 0.39, "RPBE": 0.48}, "agreement": "The slab's 3 methods with dispersion span 0.09 eV, or 21% of r²SCAN+rVV10's value."}, {"quantity": "energy of the highest saddle, from the reactants apart", "eV": {"r²SCAN+rVV10": -3.69, "optB88-vdW": -2.85, "rev-vdW-DF2": -2.96, "RPBE": 0.74}, "agreement": "The slab's 3 methods with dispersion agree on the sign, and span 0.84 eV, or 23% of r²SCAN+rVV10's value. RPBE, without dispersion, has the opposite sign to r²SCAN+rVV10."}, {"quantity": "reaction energy with all the products on the surface, from the reactants apart", "eV": {"r²SCAN+rVV10": -4.61, "optB88-vdW": -3.66, "rev-vdW-DF2": -3.81, "RPBE": -0.04}, "agreement": "The slab's 3 methods with dispersion agree on the sign, and span 0.95 eV, or 21% of r²SCAN+rVV10's value. RPBE, without dispersion, has the same sign as r²SCAN+rVV10."}], "states": [{"state": "the path's start", "is": "a minimum", "energy_eV": -4.11, "lengths_Å": {"C84–H88": 1.12, "H88–Ru58": 2.2, "C84–Ru58": 2.91}, "bonded_neighbours_Å": {"Ru58": "9 Ru at 2.54 to 2.73", "C84": "H87 1.09, H89 1.10, H88 1.12, N85 1.46", "H88": "C84 1.12"}, "bader_charges_e": {"Ru58": -0.03, "C84": 0.34, "H88": -0.02, "sum over the atoms from the gas": -0.02}, "work_function_eV": 3.23, "dipole_e_Å": 1.07, "other_bonds_since_the_reactants": "Ru56–Zr65, Ru56–N67, Ru57–Zr65, Ru57–N85, Ru60–Zr65 and Ru60–N76 formed"}, {"state": "the saddle", "is": "a saddle", "energy_eV": -3.69, "lengths_Å": {"C84–H88": 1.52, "H88–Ru58": 1.66, "C84–Ru58": 2.28}, "imaginary_wavenumber_per_cm": 968, "bonded_neighbours_Å": {"Ru58": "H88 1.66, C84 2.28, 9 Ru at 2.62 to 2.76", "C84": "H87 1.09, H89 1.10, N85 1.44, Ru58 2.28", "H88": "Ru58 1.66"}, "bader_charges_e": {"Ru58": 0.04, "C84": 0.23, "H88": -0.04, "sum over the atoms from the gas": -0.13}, "work_function_eV": 3.26, "dipole_e_Å": 1.05, "other_bonds_since_the_reactants": "Ru56–Zr65, Ru56–N67, Ru57–Zr65, Ru57–N85, Ru60–Zr65 and Ru60–N76 formed"}, {"state": "the path's end", "is": "a minimum", "energy_eV": -4.61, "lengths_Å": {"C84–H88": 2.77, "H88–Ru58": 1.85, "C84–Ru58": 2.13}, "bonded_neighbours_Å": {"Ru58": "H88 1.85, C84 2.13, 9 Ru at 2.61 to 2.76", "C84": "H89 1.10, H87 1.14, N85 1.45, Ru58 2.13, Ru53 2.48", "H88": "Ru58 1.85, Ru63 1.86, Ru59 1.93"}, "bader_charges_e": {"Ru58": 0.17, "C84": 0.14, "H88": -0.29, "sum over the atoms from the gas": -0.51}, "work_function_eV": 3.3, "dipole_e_Å": 1.03, "other_bonds_since_the_reactants": "Ru53–C84, Ru53–H87, Ru56–Zr65, Ru56–N67, Ru57–Zr65, Ru57–N85, Ru59–H88, Ru60–Zr65 and 2 more formed"}], "vibrations_at_its_top": {"method": "r²SCAN+rVV10, harmonic, with imaginary wavenumbers written as negative", "moving_atoms": "C8H24N4RuZr", "zero_point_energy_less_the_reactants_eV": -0.12, "wavenumbers_per_cm": [3106, 3090, 3083, 3062, 3056, 3044, 3032, 3008, 2991, 2968, 2965, 2959, 2956, 2949, 2941, 2930, 2912, 2904, 2817, 2805, 2788, 2769, 2756, 1919, 1506, 1488, 1484, 1478, 1475, 1470, 1461, 1458, 1452, 1450, 1445, 1441, 1437, 1430, 1428, 1424, 1421, 1414, 1410, 1408, 1403, 1391, 1258, 1242, 1222, 1219, 1165, 1152, 1146, 1141, 1137, 1131, 1129, 1124, 1100, 1092, 1073, 1070, 1067, 1034, 1030, 1021, 957, 929, 923, 920, 767, 587, 523, 520, 518, 513, 468, 441, 405, 394, 360, 342, 330, 316, 304, 294, 293, 275, 270, 260, 255, 237, 233, 218, 203, 201, 192, 176, 173, 162, 155, 152, 139, 135, 132, 126, 111, 98, 85, 71, 58, 54, 41, -974]}, "positions_Å": {"the saddle": "Ru56 5.29 -1.60 12.44; Ru57 6.76 0.88 12.43; Ru58 5.37 3.12 12.37; Ru60 8.18 -1.59 12.45; Zr65 6.68 -0.64 14.79; C66 4.81 -3.19 15.11; N67 4.90 -1.82 14.61; C68 3.75 -1.08 15.14; H69 4.68 -3.20 16.20; H70 3.93 -3.71 14.67; H71 5.69 -3.78 14.84; H72 2.80 -1.45 14.71; H73 3.81 -0.02 14.90; H74 3.70 -1.20 16.23; C75 9.78 -1.09 15.12; N76 8.55 -1.74 14.65; C77 8.62 -3.12 15.11; H78 10.68 -1.59 14.71; H79 9.83 -0.05 14.80; H80 9.84 -1.14 16.22; H81 7.69 -3.67 14.91; H82 8.85 -3.17 16.19; H83 9.44 -3.67 14.59; C84 5.53 2.46 14.55; N85 6.63 1.53 14.53; C86 7.80 2.17 15.12; H87 4.55 1.97 14.54; H88 5.86 3.75 13.83; H89 5.56 3.10 15.44; H90 8.67 1.51 15.11; H91 8.09 3.09 14.57; H92 7.59 2.46 16.16; C93 6.03 0.70 17.70; N94 6.51 -0.38 16.88; C95 6.72 -1.56 17.68; H96 5.78 1.57 17.09; H97 5.12 0.42 18.25; H98 6.77 1.01 18.45; H99 6.99 -2.43 17.07; H100 7.53 -1.43 18.42; H101 5.82 -1.84 18.25", "the path's end": "Ru53 4.04 0.81 12.32; Ru56 5.28 -1.64 12.45; Ru57 6.77 0.84 12.39; Ru58 5.35 3.09 12.36; Ru59 4.04 5.45 12.29; Ru60 8.17 -1.60 12.45; Ru63 6.75 5.46 12.30; Zr65 6.60 -0.73 14.81; C66 4.91 -3.39 15.02; N67 4.87 -1.99 14.60; C68 3.64 -1.42 15.16; H69 4.78 -3.48 16.11; H70 4.07 -3.97 14.57; H71 5.83 -3.89 14.72; H72 2.74 -1.85 14.67; H73 3.60 -0.34 15.03; H74 3.57 -1.65 16.23; C75 9.68 -0.87 15.13; N76 8.54 -1.66 14.67; C77 8.69 -3.00 15.24; H78 10.64 -1.29 14.76; H79 9.63 0.16 14.76; H80 9.73 -0.85 16.23; H81 7.81 -3.62 15.04; H82 8.86 -2.94 16.33; H83 9.56 -3.52 14.80; C84 5.11 2.03 14.19; N85 6.37 1.38 14.46; C86 7.33 2.25 15.12; H87 4.27 1.26 14.24; H88 5.44 4.65 13.36; H89 4.82 2.74 14.98; H90 8.26 1.72 15.34; H91 7.59 3.13 14.49; H92 6.91 2.65 16.05; C93 5.68 0.62 17.63; N94 6.30 -0.43 16.87; C95 6.52 -1.59 17.71; H96 5.39 1.45 16.98; H97 4.77 0.27 18.13; H98 6.34 1.02 18.41; H99 6.90 -2.44 17.13; H100 7.26 -1.40 18.50; H101 5.60 -1.92 18.20"}, "notes_on_the_results": {"doubts": ["In the saddle the molecule comes within 2.7 Å of its periodic image, so the values are those of a crowded layer."]}}, {"sort": "scission of its Zr–NMe₂ bond", "equation": "Zr(NMe₂)₄ → Zr(NMe₂)₃* + NMe₂*", "reacting_bonds": {"where_the_path's_search_began": "over one Ru atom", "bonds_to_break": ["Zr65–N67"], "pairs_that_the_search_drew_together": ["Zr65–Ru55", "N67–Ru55"]}, "outcome": "Two saddles were found on the path.", "doubts": ["Some of these results are doubtful; see the notes after them."], "values": [{"quantity": "barrier, from the bound molecule to the highest saddle", "eV": {"r²SCAN+rVV10": 0.75, "optB88-vdW": 0.62, "rev-vdW-DF2": 0.65, "RPBE": 0.59}, "agreement": "The slab's 3 methods with dispersion span 0.13 eV, or 17% of r²SCAN+rVV10's value."}, {"quantity": "energy of the highest saddle, from the reactants apart", "eV": {"r²SCAN+rVV10": -3.35, "optB88-vdW": -2.71, "rev-vdW-DF2": -2.71, "RPBE": 0.85}, "agreement": "The slab's 3 methods with dispersion agree on the sign, and span 0.64 eV, or 19% of r²SCAN+rVV10's value. RPBE, without dispersion, has the opposite sign to r²SCAN+rVV10."}, {"quantity": "reaction energy with all the products on the surface, from the reactants apart", "eV": {"r²SCAN+rVV10": -4.07, "optB88-vdW": -3.34, "rev-vdW-DF2": -3.36, "RPBE": 0.25}, "agreement": "The slab's 3 methods with dispersion agree on the sign, and span 0.73 eV, or 18% of r²SCAN+rVV10's value. RPBE, without dispersion, has the opposite sign to r²SCAN+rVV10."}], "notes": ["Where two minima follow each other on the path, the saddle between them wasn't located. They can differ in conformation or in bonding."], "states": [{"state": "saddle 2", "is": "a saddle", "energy_eV": -3.35, "lengths_Å": {"Zr65–N67": 3.41, "Zr65–Ru55": 2.65, "N67–Ru55": 2.9}, "imaginary_wavenumber_per_cm": 103, "bonded_neighbours_Å": {"Ru55": "9 Ru at 2.61 to 2.83, Zr65 2.65", "Zr65": "N85 2.09, N94 2.16, N76 2.17, Ru55 2.65, Ru56 2.84, Ru51 2.96", "N67": "C66 1.45, C68 1.45, Ru54 2.04"}, "bader_charges_e": {"Ru55": -0.29, "Zr65": 2.07, "N67": -1.05, "sum over the atoms from the gas": -0.02}, "work_function_eV": 3.14, "dipole_e_Å": 1.12, "other_bonds_since_the_reactants": "Ru51–Zr65, Ru51–N76, Ru54–N67, Ru56–Zr65 and Ru56–N94 formed"}, {"state": "the path's end", "is": "a minimum", "energy_eV": -4.07, "lengths_Å": {"Zr65–N67": 4.86, "Zr65–Ru55": 2.57, "N67–Ru55": 4.26}, "bonded_neighbours_Å": {"Ru55": "Zr65 2.57, 9 Ru at 2.59 to 2.84", "Zr65": "N85 2.08, N94 2.14, N76 2.17, Ru55 2.57, Ru51 2.94, Ru56 2.97, C75 2.87", "N67": "C66 1.46, C68 1.46, Ru54 2.12, Ru53 2.20"}, "bader_charges_e": {"Ru55": -0.43, "Zr65": 2.05, "N67": -1.05, "sum over the atoms from the gas": -0.07}, "work_function_eV": 3.12, "dipole_e_Å": 1.13, "other_bonds_since_the_reactants": "Ru51–Zr65, Ru51–N76, Ru53–N67, Ru54–N67, Ru56–Zr65 and Ru56–N94 formed"}], "notes_on_the_results": {"doubts": ["In saddle 2 the molecule comes within 2.3 Å of its periodic image, so the values are those of a crowded layer."]}}], "rates": {"about": "Rates are by transition-state theory, from each named method's energies on r²SCAN+rVV10's structures, with a value for each temperature. The spread is the range of the methods' logarithms. rev-vdW-DF2 and optB88-vdW are close kin, so their agreement shows little. Gases are ideal, with their translation, rigid rotation, symmetry number and spin. Calculated vibrations are r²SCAN+rVV10's harmonic ones, of the whole molecule and of the surface's light atoms that it engages. A small imaginary one counts as real, and any under 50 cm⁻¹ is raised to that. Estimated vibrations come from a rule of ours, which turns a gas's rigid motions into soft vibrations and is fitted to calculated ones, so their prefactors are only typical ones. On 919 calculated states, most of them outside that fit, it misses the free energy's thermal part by 12% on average (about 13-fold in a rate at 280 °C), and by far more with bulky ligands, so it's shifted to match a like calculated state where there is one. Every site is taken to cover 0.2 nm², to match the calculated one, to ignore its neighbours and to trap each molecule that strikes it while it's empty. Desorption follows from that by detailed balance. “At once” marks a constant over kT/h, about 10¹³ s⁻¹, where this theory fails and no spread is given. A reaction's rate is how fast an unreacted site is converted for good, if that were its only reaction. A product can fall back until its by-product leaves, or until a further step uses it up, which is assumed to take a second. Only the time that a site spends unreacted is counted, so a rate can exceed that step's. An H atom that splits off an arriving molecule on a metal is assumed not to return. The rate includes the wait for a molecule, so it can't exceed the collisions, and methods that all reach that limit may still differ on the barrier. Tunnelling, other conformers and a weakly bound molecule's free gliding are left out, so the spread isn't the whole error. These are single steps on an ideal face, and not rates of growth.", "celsius": [150, 250, 350, 450], "gas_pressure_Pa": 10, "log10_collisions_with_a_site_per_second": [4.2, 4.1, 4.1, 4.1], "the_whole_molecule": {"vibrations": "calculated", "entropy_of_adsorption_J_per_mol_K_at_250_C_and_1_bar": -304, "desorption": {"log10_prefactor_per_second_at_250_C": 23.8, "arrhenius_activation_energy_eV_at_250_C": {"r²SCAN+rVV10": 4.1, "rev-vdW-DF2": 3.35, "optB88-vdW": 3.32}, "log10_rate_constant_per_second": {"r²SCAN+rVV10": [-25.0, -15.6, -9.3, -4.8], "rev-vdW-DF2": [-16.1, -8.4, -3.3, 0.4], "optB88-vdW": [-15.7, -8.2, -3.0, 0.6], "spread": [9.3, 7.4, 6.3, 5.4]}}, "log10_share_of_sites_taken_if_it_did_not_react": {"r²SCAN+rVV10": [0.0, 0.0, 0.0, 0.0], "rev-vdW-DF2": [0.0, 0.0, 0.0, 0.0], "optB88-vdW": [0.0, 0.0, 0.0, 0.0], "spread": [0.0, 0.0, 0.0, 0.0]}}, "reactions": [{"equation": "Zr(NMe₂)₄ → C₈H₂₃N₄Zr* + H*, by C–H scission", "vibrations": "calculated", "over_its_transition_state_from_the_bound_molecule": {"log10_prefactor_per_second_at_250_C": 13.2, "arrhenius_activation_energy_eV_at_250_C": {"r²SCAN+rVV10": 0.31, "rev-vdW-DF2": 0.29, "optB88-vdW": 0.37}, "log10_rate_constant_per_second": {"r²SCAN+rVV10": [9.5, 10.2, 10.7, 11.0], "rev-vdW-DF2": [9.8, 10.4, 10.9, 11.2], "optB88-vdW": [8.8, 9.6, 10.2, 10.6], "spread": [1.0, 0.8, 0.7, 0.6]}}, "log10_reverse_rate_constant_per_second": {"r²SCAN+rVV10": [1.8, 4.0, 5.5, 6.6], "rev-vdW-DF2": [2.8, 4.8, 6.1, 7.1], "optB88-vdW": [3.3, 5.2, 6.5, 7.4], "spread": [1.5, 1.2, 1.0, 0.8]}, "log10_chance_that_a_colliding_molecule_reacts_before_it_leaves": {"r²SCAN+rVV10": [0.0, 0.0, 0.0, 0.0], "rev-vdW-DF2": [0.0, 0.0, 0.0, 0.0], "optB88-vdW": [0.0, 0.0, 0.0, 0.0], "spread": [0.0, 0.0, 0.0, 0.0]}, "log10_rate_per_site_per_second_if_it_were_the_only_reaction": {"r²SCAN+rVV10": [4.2, 4.1, 4.1, 4.1], "rev-vdW-DF2": [4.2, 4.1, 4.1, 4.1], "optB88-vdW": [4.2, 4.1, 4.1, 4.1], "spread": [0.0, 0.0, 0.0, 0.0]}}, {"equation": "Zr(NMe₂)₄ → Zr(NMe₂)₃* + NMe₂*", "note": "By r²SCAN+rVV10 at 150 °C its product mostly falls back, so its rate rests on the assumed further step, and would be higher if that is quicker, as when its parts move apart on the metal or one of them desorbs.", "vibrations": "calculated and estimated", "over_its_transition_state_from_the_bound_molecule": {"log10_prefactor_per_second_at_250_C": 13.2, "log10_rate_constant_per_second": {"r²SCAN+rVV10": [4.8, 6.4, 7.5, 8.3], "rev-vdW-DF2": [6.1, 7.4, 8.4, 9.0], "optB88-vdW": [6.4, 7.7, 8.6, 9.2], "spread": [1.6, 1.3, 1.1, 0.9]}}, "log10_rate_per_site_per_second_if_it_were_the_only_reaction": {"r²SCAN+rVV10": [0.7, 0.5, 0.4, 0.3], "rev-vdW-DF2": [1.2, 0.9, 0.7, 0.6], "optB88-vdW": [1.2, 1.0, 0.8, 0.7], "spread": [0.5, 0.5, 0.4, 0.4]}}]}, "notes_on_the_results": {"doubts": ["The bound molecule comes within 2.8 Å of its periodic image, so its energy includes that contact."]}, "run_times": ["placing of the adsorbate's starts, by geometry alone: 7 s on 4 vCPUs (Intel Xeon).", "relaxations with a learned potential, and not DFT, 2 runs (101 atoms): 1 to 26 s each on one shared H100.", "anneals by molecular dynamics, and relaxations with a learned potential, and not DFT, 3 runs (101 atoms): 6 to 66 s each on one shared H100.", "search for poses with the learned potential PET-MAD-S 1.6.0 and D3 (101 atoms): 1,118 s on 16 vCPUs (Intel Xeon).", "r²SCAN+rVV10 relaxation, with the learned potential PET-MAD choosing the steps, 9 runs (64 to 101 atoms): 88 to 723 s each on 16 vCPUs (AMD EPYC, Intel Xeon).", "r²SCAN+rVV10 single point, with a search for lower electronic states, 13 runs (64 to 101 atoms): 700 to 2,895 s each on 16 vCPUs (AMD EPYC, Intel Xeon).", "r²SCAN+rVV10 relaxation of a molecule in the DFT code, with the learned potential PET-MAD choosing the steps (37 atoms): 55 s on 16 vCPUs (AMD EPYC).", "r²SCAN+rVV10 single point of a molecule in the DFT code, with a search for lower electronic states (37 atoms): 38 s on 16 vCPUs (AMD EPYC).", "search for the step's paths with the learned potential PET-MAD and D3(BJ), 2 runs (101 atoms): 1,160 to 2,924 s each on 32 vCPUs (AMD EPYC).", "r²SCAN+rVV10 search for saddles and their ends in the DFT code, with the learned potential PET-MAD choosing the steps, 2 runs (101 atoms): 1,911 to 10,341 s each on 32 vCPUs (Intel Xeon).", "rev-vdW-DF2 single point of a molecule in the DFT code, with a search for lower electronic states (37 atoms): 112 s on 16 vCPUs (Intel Xeon).", "optB88-vdW single point of a molecule in the DFT code, with a search for lower electronic states (37 atoms): 22 s on 16 vCPUs (AMD EPYC).", "RPBE single point of a molecule in the DFT code, with a search for lower electronic states (37 atoms): 89 s on 16 vCPUs (Intel Xeon).", "rev-vdW-DF2 single point, with a search for lower electronic states, 2 runs (64 to 101 atoms): 237 to 650 s each on 16 vCPUs (AMD EPYC, Intel Xeon).", "optB88-vdW single point, with a search for lower electronic states, 2 runs (64 to 101 atoms): 221 to 402 s each on 16 vCPUs (AMD EPYC).", "RPBE single point, with a search for lower electronic states, 2 runs (64 to 101 atoms): 198 to 340 s each on 16 vCPUs (AMD EPYC).", "rev-vdW-DF2 single points on 3 structures in the DFT code, with a search for lower electronic states (101 atoms): 1,556 s on 16 vCPUs (Intel Xeon).", "optB88-vdW single points on 3 structures in the DFT code, with a search for lower electronic states (101 atoms): 2,555 s on 16 vCPUs (Intel Xeon).", "RPBE single points on 3 structures in the DFT code, with a search for lower electronic states (101 atoms): 1,420 s on 16 vCPUs (Intel Xeon).", "rev-vdW-DF2 single points on 4 structures in the DFT code, with a search for lower electronic states (101 atoms): 1,900 s on 16 vCPUs (AMD EPYC).", "optB88-vdW single points on 4 structures in the DFT code, with a search for lower electronic states (101 atoms): 1,221 s on 16 vCPUs (AMD EPYC).", "RPBE single points on 4 structures in the DFT code, with a search for lower electronic states (101 atoms): 1,435 s on 16 vCPUs (AMD EPYC).", "r²SCAN+rVV10 force constants by finite differences in the DFT code, 26 runs (37 to 101 atoms): 277 to 2,964 s each on 16 vCPUs (AMD EPYC, Intel Xeon)."]}